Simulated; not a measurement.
{"formula": "C6H8Ag5N3O11S2", "space_group": "C2/m", "property": "electric field gradients and quadrupole couplings", "method": {"name": "r²SCAN+rVV10", "program": "dft", "known_error": "In our tests on 74 crystals, 83 quadrupole couplings of various elements lay typically 10% from the measured ones, and within 25% four times in five, though small ones can be far off."}, "notes": ["The gradients are for atoms at rest. Vzz is the tensor's principal value of largest size. A coupling is the size of eQVzz/h, for the isotope's tabulated quadrupole moment Q (Stone, IAEA, INDC(NDS)-0833, 2021). A site's number counts its element's sites in the structure's order.", "Our tests had no ²H, and no ¹⁴N in a molecule. Where water or a CH₃, NH₃ or NH₄ group turns, a measured coupling is an average, and can be far smaller.", "The remaining notes are on the crystal's structure and ground state.", "r²SCAN+rVV10 puts Cu's and Ag's filled d levels too high, so such a compound's gap is typically 0.6 to 1.1 eV too narrow, and can close."], "caution": "Some of these results are doubtful; see the notes after them.", "structure": {"cell": {"a": 11.501, "b": 22.507, "c": 5.807, "beta": 91.4}, "sites": [["Ag", "4i", 0.234, 0, 0.0644], ["Ag", "8j", 0.1335, 0.2619, 0.345], ["Ag", "8j", 0.2027, 0.3669, 0.8242], ["C", "4g", 0, 0.1412, 0], ["C", "4g", 0, 0.2648, 0], ["C", "8j", 0.0802, 0.171, 0.8688], ["C", "8j", 0.0867, 0.2346, 0.8702], ["O", "4h", 0, 0.3403, 0.5], ["O", "8j", 0.0614, 0.4244, 0.6444], ["O", "8j", 0.1331, 0.0682, 0.7059], ["O", "8j", 0.1535, 0.1538, 0.4532], ["O", "8j", 0.1654, 0.2634, 0.7602], ["O", "8j", 0.2084, 0.3617, 0.2289], ["N", "4h", 0, 0.3955, 0.5], ["N", "4i", 0.0945, 0, 0.2905], ["N", "4i", 0.3704, 0, 0.8274], ["H", "4g", 0, 0.0932, 0], ["H", "4g", 0, 0.3132, 0], ["H", "4i", 0.0136, 0, 0.2164], ["H", "4i", 0.3314, 0, 0.6682], ["H", "8j", 0.0761, 0.464, 0.1704], ["H", "8j", 0.0984, 0.0358, 0.3983], ["S", "8j", 0.1693, 0.13, 0.6891]], "relaxed_in": "r²SCAN+rVV10", "starting_structure": "a measured one from the Crystallography Open Database"}, "values": {"sites": {"Ag1": {"Vzz_1e21_V_per_m2": -25.1, "asymmetry": 0.26}, "Ag2": {"Vzz_1e21_V_per_m2": -2.73, "asymmetry": 0.84}, "Ag3": {"Vzz_1e21_V_per_m2": 5.66, "asymmetry": 0.22}, "C1": {"Vzz_1e21_V_per_m2": 3.47, "asymmetry": 0.16}, "C2": {"Vzz_1e21_V_per_m2": 1.05, "asymmetry": 0.2}, "C3": {"Vzz_1e21_V_per_m2": 1.79, "asymmetry": 0.16}, "C4": {"Vzz_1e21_V_per_m2": 3.15, "asymmetry": 0.69}, "O1": {"Vzz_1e21_V_per_m2": 21.2, "asymmetry": 0.96, "isotope": "17O", "quadrupole_coupling_size_MHz": 13.2, "highest_NQR_line_MHz": 3.5}, "O2": {"Vzz_1e21_V_per_m2": 21.7, "asymmetry": 0.71, "isotope": "17O", "quadrupole_coupling_size_MHz": 13.4, "highest_NQR_line_MHz": 3.72}, "O3": {"Vzz_1e21_V_per_m2": 12.0, "asymmetry": 0.12, "isotope": "17O", "quadrupole_coupling_size_MHz": 7.4, "highest_NQR_line_MHz": 2.21}, "O4": {"Vzz_1e21_V_per_m2": 12.8, "asymmetry": 0.31, "isotope": "17O", "quadrupole_coupling_size_MHz": 7.93, "highest_NQR_line_MHz": 2.33}, "O5": {"Vzz_1e21_V_per_m2": 12.8, "asymmetry": 0.85, "isotope": "17O", "quadrupole_coupling_size_MHz": 7.9, "highest_NQR_line_MHz": 2.14}, "O6": {"Vzz_1e21_V_per_m2": 12.4, "asymmetry": 0.17, "isotope": "17O", "quadrupole_coupling_size_MHz": 7.65, "highest_NQR_line_MHz": 2.28}, "N1": {"Vzz_1e21_V_per_m2": -1.26, "asymmetry": 0.07, "Vzz_axis": "at 90° to its shortest bond (to O)", "isotope": "14N", "quadrupole_coupling_size_MHz": 0.623, "highest_NQR_line_MHz": 0.479}, "N2": {"Vzz_1e21_V_per_m2": -3.96, "asymmetry": 0.2, "Vzz_axis": "at 65° to the line to its nearest atom, an H", "isotope": "14N", "quadrupole_coupling_size_MHz": 1.96, "highest_NQR_line_MHz": 1.57}, "N3": {"Vzz_1e21_V_per_m2": -4.69, "asymmetry": 0.04, "Vzz_axis": "at 66° to the line to its nearest atom, an H", "isotope": "14N", "quadrupole_coupling_size_MHz": 2.32, "highest_NQR_line_MHz": 1.76}, "H1": {"Vzz_1e21_V_per_m2": 2.9, "asymmetry": 0.04, "isotope": "2H", "quadrupole_coupling_size_MHz": 0.2, "highest_NQR_line_MHz": 0.152}, "H2": {"Vzz_1e21_V_per_m2": 2.81, "asymmetry": 0.1, "isotope": "2H", "quadrupole_coupling_size_MHz": 0.194, "highest_NQR_line_MHz": 0.15}, "H3": {"Vzz_1e21_V_per_m2": 3.56, "asymmetry": 0.05, "isotope": "2H", "quadrupole_coupling_size_MHz": 0.246, "highest_NQR_line_MHz": 0.188}, "H4": {"Vzz_1e21_V_per_m2": 3.54, "asymmetry": 0.08, "isotope": "2H", "quadrupole_coupling_size_MHz": 0.245, "highest_NQR_line_MHz": 0.188}, "H5": {"Vzz_1e21_V_per_m2": 3.51, "asymmetry": 0.09, "isotope": "2H", "quadrupole_coupling_size_MHz": 0.243, "highest_NQR_line_MHz": 0.187}, "H6": {"Vzz_1e21_V_per_m2": 3.3, "asymmetry": 0.06, "isotope": "2H", "quadrupole_coupling_size_MHz": 0.228, "highest_NQR_line_MHz": 0.174}, "S": {"Vzz_1e21_V_per_m2": -2.14, "asymmetry": 0.71, "isotope": "33S", "quadrupole_coupling_size_MHz": 3.6, "highest_NQR_line_MHz": 1.94}}}, "ground_state": {"method": "r²SCAN+rVV10", "program": "dft", "energy_above_hull_meV_per_atom": 346, "magnetic_order": "none"}, "notes_on_the_results": {"notes": ["By Löwdin's projections, N1's p orbital along the axis of Vzz holds 1.17 electrons, and the two across it 0.98 each on average; N2's p orbital along the axis of Vzz holds 1.66 electrons, and the two across it 1.36 each on average; N3's p orbital along the axis of Vzz holds 1.67 electrons, and the two across it 1.35 each on average. These counts move charge from anions to cations, so they compare only between sites with like neighbours, and to about 0.03 electron. In our tests such counts followed large changes of a gradient, but not always those of about 10%.", "Where the asymmetry is near 1, Vzz's sign and axis say little.", "The remaining notes are on the crystal's structure and ground state.", "Its volume ends 6% smaller than in the measured structure from which it began.", "The crystal's strongest bonds, judged by their lengths, formed layers before its relaxation, and now form a three-dimensional network."]}, "run_times": {"this_property": ["r²SCAN+rVV10 single point with electric field gradients (70 atoms, 60 k-points): 45 s on 16 vCPUs (AMD EPYC).", "r²SCAN+rVV10 single point (70 atoms, 60 k-points): 77 s on 16 vCPUs (AMD EPYC).", "Together these used 33 vCPU-minutes."]}}